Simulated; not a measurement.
{"formula": "IrInSn", "space_group": "F-43m", "property": "orbital make-up of the electronic states", "method": {"name": "r²SCAN, with Löwdin's projections of the states", "program": "our DFT code", "known_error": "In our tests on 61 crystals, our DFT code and VASP agreed within 0.05 eV on a centre and 1 point on a share nine times in ten, but another choice of orbitals often changes a share by 10 to 60% of itself, and typically moves a centre by 0.1 eV, or by 0.3 for an early metal's d and 0.7 for a metal's p."}, "notes": ["Our DFT code projects the states on free atoms' orbitals, made orthogonal by Löwdin's method, and our own script averages over energy, so counts and shares are approximate.", "A shell's centre is the mean energy of the middle 80% of its filled states, over all its element's atoms, and its marks are the means around their 10% and 90% points. Its count includes its share of the bonds, so a formally empty shell has one too.", "Energies are from the Fermi level, and states are counted down to −12 eV, or −17 for In 5s, In 5p, Sn 5s and Sn 5p. A shell may have gaps between its marks, so its centre is a mean and needn't be a level. Weight in a distant band can pull a mark far out, and the centre too.", "Densities of states are of both spins, and are converged to about 5%, except beside narrow peaks and in dips. Those at the Fermi level are averaged over about 0.1 eV, so beside a steep edge they take in its tail.", "The rest of the states lies in shells that aren't named, such as most elements' outer s, or in no orbital, as between the atoms. Most metals' empty p shells aren't projected on, so their neighbours' counts and shares take in part of that weight.", "These states are calculated without spin–orbit coupling, which would split In 5p, Ir 5d and Sn 5p."], "values": {"filled_shells": {"Ir 5d": {"electrons_per_atom": 8.3, "centre_eV": -2.59, "lower_mark_eV": -4.6, "upper_mark_eV": -1.1}, "In 5s": {"electrons_per_atom": 1.1, "centre_eV": -6.15, "lower_mark_eV": -9.4, "upper_mark_eV": -2.5}, "In 5p": {"electrons_per_atom": 1.9, "centre_eV": -4.0, "lower_mark_eV": -8.9, "upper_mark_eV": -0.6}, "Sn 5s": {"electrons_per_atom": 1.3, "centre_eV": -7.92, "lower_mark_eV": -10.0, "upper_mark_eV": -3.8}, "Sn 5p": {"electrons_per_atom": 2.5, "centre_eV": -3.77, "lower_mark_eV": -7.1, "upper_mark_eV": -0.7}}, "states_at_the_fermi_level_per_eV_per_atom": 0.5, "mean_states_per_eV_per_atom_in_ranges_from_the_fermi_level": {"−1.5 to 0 eV": 0.5, "−0.3 to 0 eV": 0.52, "0 to 0.3 eV": 0.5, "0 to 1.5 eV": 0.35}, "shares_at_the_fermi_level_percent": {"Ir 5d": 36, "Sn 5p": 26, "In 5p": 21, "Sn 5s": 5, "In 5s": 4, "the rest": 7}, "states_at_the_fermi_level_per_eV_per_atom_of_its_element": {"Ir 5d": 0.54, "In 5s": 0.064, "In 5p": 0.32, "Sn 5s": 0.073, "Sn 5p": 0.39}}, "structure": {"cell": {"a": 6.346}, "sites": [["Ir", "4a", 0, 0, 0], ["In", "4c", 0.25, 0.25, 0.25], ["Sn", "4d", 0.75, 0.75, 0.75]], "relaxed_in": "r²SCAN", "starting_structure": "a calculated one from the Alexandria database"}, "ground_state": {"method": "r²SCAN", "program": "our DFT code", "energy_above_hull_meV_per_atom": 32, "magnetic_order": "none"}, "notes_on_the_results": {"notes": ["Within 1.5 eV of the Fermi level the density of states, per eV and atom and averaged over about 0.1 eV, is highest (0.57) at −0.45 eV. Within 1.5 eV of the Fermi level it is lowest (0.17) at the upper end of that range."]}, "run_times": {"this_property": ["Our DFT code, r²SCAN single point with density of states (3 atoms, 10×10×10 k-mesh, 18×18×18 k-mesh for the density of states): 19 s on 4 vCPUs (Intel Xeon)."]}}